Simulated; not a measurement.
{"formula": "MgTeO4", "space_group": "P2/c", "property": "point defect", "of": {"defect": "Mg vacancy"}, "method": {"name": "HSE06 supercell at one k-point, with the atoms held where r²SCAN left them after a search in PBEsol, and corrected for its size", "program": "VASP 6.6.1, with our DFT code for the band gap and the permittivities, and pydefect 0.10.1 for the correction", "known_error": "This sort of defect wasn't checked systematically, but donors' levels deeper than 0.1 eV were 0.3 eV from measured ones on average, and anion vacancies' 0.5 eV; it binds localised holes less deeply than our study in r²SCAN, by up to 2 eV in the widest gaps."}, "notes": ["Charges from +4 to −2 were calculated, in a supercell of 96 atoms whose images lie 10.9 Å apart. There, at one mean-value k-point, away from Γ, VASP relaxed 58 defect structures with PBEsol, and then, with r²SCAN, the best at each charge that the defect held. A relaxation stops, often at its first step in the second functional, once it is predicted to gain under 4 meV more in the first or 8 meV in the second, and that gain is counted. One that runs out of steps may have up to 50 meV left. The size correction (after Kumagai and Oba) uses a static permittivity of 8.5 to 11.0 by axis.", "VASP then ran HSE06 on seven of the defect's structures and on the perfect cell, with the atoms held. Those are the states that were stable in r²SCAN or might become so, and the hybrid hasn't tested any other charge. The valence-band top is the perfect cell's highest level, moved by r²SCAN's step from its k-point to the true top, and the gap of 3.6 eV is HSE06's by our DFT code. These values leave out spin–orbit coupling, which hardly changes the ground state's gap.", "The remaining notes are on the crystal's structure and ground state.", "The gap in r²SCAN is typically 20 to 30% too narrow, by our tests."], "caution": "Some of these results are doubtful; see the notes after them.", "values": {"stable_charges": null, "transition_levels": null}, "structure": {"cell": {"a": 4.689, "b": 5.599, "c": 5.038, "beta": 93.11}, "sites": [["Mg", "2e", 0, 0.1525, 0.25], ["Te", "2f", 0.5, 0.6662, 0.25], ["O", "4g", 0.24, 0.1229, 0.5949], ["O", "4g", 0.2818, 0.395, 0.0665]], "relaxed_in": "r²SCAN", "starting_structure": "a calculated one from the Materials Project"}, "ground_state": {"method": "r²SCAN", "program": "our DFT code", "energy_above_hull_meV_per_atom": 0, "magnetic_order": "none"}, "notes_on_the_results": {"notes": ["Its levels in HSE06 aren't settled, since not every run finished soundly.", "Counting from the valence-band top, the study from r²SCAN's energies, in the same gap, has (+3/+2) at 0.43 eV; (+2/−1) unsettled at 0.92 eV; (−1/−2) at 2.02 eV. That study's energy at a charge of −1 isn't plain r²SCAN's, whose self-interaction tends to spread a carrier. The trapped hole's energy is taken from its orbital, as calculated in the same structure without that carrier.", "These further numbers aren't settled. By HSE06's own states, at +3, +2, −1 and −2, (+3/+2) lies 0.32 eV above the valence-band top, (+2/−1) lies 1.10 eV above the valence-band top and (−1/−2) lies 1.55 eV above the valence-band top."]}, "run_times": {"this_property": ["Our DFT code, r²SCAN single point (12 atoms, 72 k-points): 8 s on 4 vCPUs (Intel Xeon Platinum 8488C).", "Our DFT code, HSE06 single point with band energies (12 atoms, 72 k-points, bands at 1 k-point): 50 s on 16 vCPUs (Intel Xeon).", "Our DFT code, r²SCAN single point with band energies (12 atoms, 160 k-points, bands at 4 k-points): 12 s on 4 vCPUs (Intel Xeon).", "Our DFT code, r²SCAN DFPT Γ-point phonons, permittivity and Born charges with their ground state (12 atoms, 108 k-points, further k-points of its own for the field's response): 76 s on 4 vCPUs (AMD EPYC).", "pydefect, finite-size charge corrections, 67 runs: 2 to 6 s each on 4 vCPUs (AMD EPYC), summing to 2.9 min.", "Its runs, timed or not, include those on the perfect crystal, and the semilocal search for the defect's structures."]}}